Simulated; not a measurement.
{"formula": "Sc5Mg2Pt2Ag", "space_group": "P4/mbm", "property": "plasma frequency and Fermi velocity", "method": {"name": "r²SCAN", "program": "The DFT code and BoltzTraP2 26.3.1", "known_error": "In our tests on 28 metals, its plasma frequencies missed the measured ones by 13% in the median and were mostly too high, most of all in the magnets Fe and FeSn, at 1.7 and 2.6 times the measured."}, "notes": ["BoltzTraP2 interpolated the bands from 882 irreducible k-points. The sums over the Fermi surface are at 300 K, without spin–orbit coupling. The plasma frequency is Drude's, unscreened. All electrons are taken to have one mean free path λ, which isn't calculated. Correlations that make electrons heavier are left out."], "structure": {"cell": {"a": 11.203, "c": 3.456}, "sites": [["Sc", "2c", 0, 0.5, 0.5], ["Sc", "8j", 0.0709, 0.1999, 0.5], ["Mg", "4g", 0.1741, 0.6741, 0], ["Pt", "4g", 0.3676, 0.8676, 0], ["Ag", "2a", 0, 0, 0]], "relaxed_in": "r²SCAN", "starting_structure": "a calculated one from the Alexandria database"}, "values": {"plasma_frequency_eV": 2.69, "rms_fermi_velocity_1e5_m_per_s": 3.19, "resistivity_times_mean_free_path_1e-16_ohm_m2": 24.1, "lowest_plasma_frequency_eV": 1.93, "highest_plasma_frequency_eV": 3.77, "resistivity_times_mean_free_path_along_best_axis_1e-16_ohm_m2": 14.9, "resistivity_times_mean_free_path_along_worst_axis_1e-16_ohm_m2": 34.9}, "ground_state": {"method": "r²SCAN", "program": "dft", "energy_above_hull_meV_per_atom": 54, "magnetic_order": "none"}, "notes_on_the_results": {"notes": ["The plasma frequency is 1.93 eV in the ab plane and 3.77 along c, with a root mean square of 2.69. On their own k-mesh, these sums have 0.59 states per eV and atom at the Fermi level.", "The resistivity times λ is 34.9 × 10⁻¹⁶ Ω m² in the ab plane and 14.9 along c, with a harmonic mean of 24.1."]}, "run_times": {"this_property": ["r²SCAN single point with band energies, 9 runs (20 atoms, 108 k-points): from 17 s (bands at 30 k-points) to 3.6 min (bands at 882 k-points) on 16 vCPUs (Intel Xeon), summing to 12 min.", "BoltzTraP2, band interpolation and Boltzmann transport, 5 runs (20 atoms, 14 bands): from 4 s (30 irreducible k-points) to 10 s (882 irreducible k-points) on 4 vCPUs (AMD EPYC), summing to 26 s.", "Together these used 3.2 vCPU-hours."]}}